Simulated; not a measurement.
{"formula": "Ba4Ru3O10", "space_group": "Cmce", "property": "vacancy", "of": {"defect": "Ru vacancy", "charge": 0}, "method": {"name": "r²SCAN supercell, relaxed in a fixed cell", "program": "dft", "known_error": "In 25 pure metals the vacancy's energy was 0.3 eV from the measured one on average and up to 1.1 eV off, and five vacancies other than O's in compounds with a gap were 0.2 to 1.1 eV too low; no alloy or metallic compound was checked, and of magnetic compounds only two oxides, whose O vacancies were 0.3 and 0.9 eV too high."}, "notes": ["Only the neutral defect was calculated, though in a crystal with a gap a charged one may cost less.", "An element's sites are numbered in the order in which the structure lists them.", "The remaining notes are on the crystal's structure and ground state.", "r²SCAN can choose the wrong magnetic order, or give one to a crystal that really has none."], "caution": "The crystal's structure or ground state is in some doubt; see the notes after the results.", "values": {"formation_energy_with_its_atom_put_in_its_element_eV": null, "element_as": null, "change_of_net_moment_muB": null}, "structure": {"cell": {"a": 5.78, "b": 13.27, "c": 13.106}, "sites": [["Ba", "8f", 0, 0.0352, 0.3619], ["Ba", "8f", 0, 0.2385, 0.1112], ["Ru", "4a", 0, 0, 0], ["Ru", "8f", 0, 0.124, 0.8509], ["O", "8e", 0.25, 0.3777, 0.25], ["O", "8f", 0, 0.0338, 0.1533], ["O", "8f", 0, 0.2319, 0.3535], ["O", "16g", 0.2295, 0.1115, 0.9638]], "relaxed_in": "r²SCAN", "starting_structure": "a calculated one from the Materials Project"}, "ground_state": {"method": "r²SCAN", "program": "dft", "energy_above_hull_meV_per_atom": 0, "magnetic_order": "antiferromagnetic"}, "notes_on_the_results": {"notes": ["Its energy isn't settled. It changes the moments of atoms over 5.4 Å away by up to 0.7 μB, so the supercell has left the crystal's magnetic state. In a supercell of 102 atoms that repeats every 10.9 Å, the calculation gave 0.96 eV for the vacancy on Ru1, against hcp Ru (space group P6_3/mmc). The cell's net moment changed by 2.00 μB. A lone vacancy's energy in this crystal may be very different, so nothing here counts as a value. A learned potential (PET-OMat) gave DFT its first guess. Six further starting structures for DFT, on one of the sites, had a new bond or two between the vacancy's anions. Those gave no clearly lower form.", "The remaining notes are on the crystal's structure and ground state.", "Without a U, the gap in r²SCAN of a compound with moments on an open d shell can be several times too narrow.", "The ground state leaves out spin–orbit coupling, which is strong on Ru, and can change or remove the moments, and with them the order and any gap."]}, "run_times": {"this_property": ["The learned potential PET-OMat, relaxations of a supercell with a vacancy (101 atoms, 2 defect positions): 65 s on 16 vCPUs (AMD EPYC).", "r²SCAN relaxation in a fixed cell, 8 runs (8 k-points, spin-polarised): from 2.9 min (102 atoms, 6 steps) to 11 min (101 atoms, 20 steps) on 16 vCPUs (AMD EPYC), summing to 41 min.", "r²SCAN single point, 4 runs (spin-polarised): from 40 s (34 atoms, 24 k-points) to 4.8 min (101 atoms, 32 k-points) on 16 vCPUs (AMD EPYC), summing to 9.6 min.", "Together these used 14 vCPU-hours.", "Its runs, timed or not, include those on the perfect crystal, but not any shared ones behind its element's energy."]}}